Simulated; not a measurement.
{"material": "amorphous SiO₂/largely crystalline HfO₂ with an oxide layer of 50% Cs and 50% Hg", "family": "dipole layers between amorphous silica and largely crystalline hafnia", "design": {"dopant": "Hg", "codopant": "Cs", "share": 50}, "added_cations_1e14_per_cm2": {"Cs": 3.63, "Hg": 3.63}, "method": "Learned potentials made this structure. NEP89 quenched the two films, and PET-MAD relaxed them, and then, with every mass set to 25 u, melted the middle of the stack at 5000 K, held it at 3200 K for 4.5 ps, cooled it to 1400 K in 9 ps and then to 100 K, and relaxed it. r²SCAN at 500 eV (PAW, Γ point, dipole correction) then relaxed it for up to 12 steps, towards 0.12 eV/Å. Atoms tagged 0 stayed where the potentials put them, and those tagged 2 moved as one body. The undoped stacks' and crystalline oxides' values were calculated beforehand in the DFT code, with the same PAW files. A threshold shift is the vacuum step of a blank, which is the same stack with a layer of HfO₂, less this stack's.", "check_against_measurements": "This method missed its check: for six elements, differences between mean shifts were 0.32 V off, where 0.25 was allowed and predicting no change gives 0.44. That supports a large change's direction, and not its size. The other quantities are unchecked. No measured shift was compared for Cs. No measured shift was compared for Hg.", "limits": "There is no silicon channel, gate metal or fixed charge, and the layer was put at the interface by hand. The potentials have no explicit long-range electrostatics. PET-MAD's energies favour large dipoles more than r²SCAN's do, so it probably exaggerates differences between layers. The slab's free faces can set its gap. The melt's height is fixed by an assumed volume for each oxide, which the added thickness mostly repeats.", "note": "This is one small glass. Its step scatters from glass to glass by 0.6 to 1.2 V, depending on the layer, so only the mean of many is a prediction. A state's shares are as the DFT code divides it among the atoms, and another division would give other shares.", "zero_of_the_shifts": "The blank only adds HfO₂ to HfO₂, which should shift nothing, yet its vacuum step lies 0.26 ± 0.05 V from that of the stack with no layer, for an unknown cause. So the zero of these shifts is unsure by about that much, and those from the blank were mostly more negative than the measured ones.", "threshold_shift_of_all_cells_V": {"mean": -1.656, "standard_error": 0.107, "cells": 99, "mean_from_the_stack_with_no_layer": -1.392}, "r2SCAN": {"vacuum_step_hafnia_less_silica_eV": -0.152, "slab_gap_eV": 2.377, "highest_filled_state_shares": {"Si": 0.0, "O": 0.94, "Hf": 0.04, "Cs": 0.0, "Hg": 0.02}, "lowest_empty_state_shares": {"Si": 0.04, "O": 0.5, "Hf": 0.01, "Cs": 0.06, "Hg": 0.39}, "threshold_shift_V": -1.328, "largest_force_left_eV_per_angstrom": 0.076, "dopants": {"Cs": {"effective_coordination_number": 4.07, "oxygen_bond_angstrom": 3.045, "share_of_its_oxygens_on_Si": 0.38, "share_of_its_oxygens_on_Hf": 0.62}, "Hg": {"effective_coordination_number": 2.14, "oxygen_bond_angstrom": 2.017, "share_of_its_oxygens_on_Si": 0.62, "share_of_its_oxygens_on_Hf": 0.38}}, "Si_O_Si_bridges": 46, "oxygens_on_one_Si": 5, "O_O_bonds": 0}, "structure_from_the_learned_potentials": {"cell_angstrom": [10.5, 10.5, 30.0], "elements": "Si O Si O O O O O O Si O O Si O O O Si O O O Si O O O Si O O O O O Si O Si Si Si Si Si Si O O O O O Si Si O O O Si O O Si O Si Si O O Si O Si O O O O Si O O O O O Si O O Hf O O O O O O O O Hf Hf O Hf O O Hf O O O O O O O O O Hf Hf Hf Hf Hf Hf Hf O Hf O O O O O Hf Hf Hf Hf O O O Hf O O O Hf O O O Hf O O O O O Hf Hf O O O O Hf O Hf O O O O Cs O Hg Hg Cs Cs Hg O O Cs O Hg", "tags": "00101001100001000111111100000101000011100011011011010110011001000110111021122122111211212121211222121211122111121121221122221122221212211212122111111111111111", "positions_angstrom": [[4.132, 8.754, 6.033], [2.688, 8.373, 5.332], [8.964, 10.235, 12.456], [7.721, 10.191, 6.395], [8.181, 8.872, 12.235], [3.812, 10.216, 6.641], [1.936, 1.716, 6.152], [3.885, 3.106, 10.241], [4.288, 9.05, 12.336], [5.612, 3.394, 6.745], [0.353, 2.418, 8.242], [10.269, 0.332, 6.748], [8.254, 7.881, 8.569], [9.19, 2.932, 10.415], [8.756, 3.938, 8.004], [3.432, 5.638, 8.452], [9.342, 2.672, 8.835], [1.675, 1.613, 10.741], [1.921, 8.025, 12.022], [6.492, 2.674, 10.692], [3.471, 7.869, 11.597], [5.588, 5.11, 10.437], [8.072, 3.305, 12.718], [1.437, 6.289, 10.115], [0.407, 1.832, 6.703], [3.043, 1.366, 8.421], [9.001, 9.326, 8.552], [4.945, 4.82, 6.322], [0.233, 7.231, 5.653], [9.902, 7.466, 11.333], [9.237, 6.753, 6.092], [3.512, 7.858, 9.966], [8.638, 3.799, 6.377], [2.546, 6.866, 9.077], [3.883, 5.871, 6.897], [1.753, 7.31, 6.179], [0.842, 6.893, 11.53], [7.641, 4.775, 13.338], [4.063, 0.638, 10.871], [9.83, 2.774, 5.876], [2.514, 5.866, 6.001], [5.71, 3.415, 8.35], [0.36, 2.039, 13.08], [1.113, 0.961, 12.145], [7.04, 8.724, 6.176], [6.024, 4.921, 13.033], [0.012, 10.28, 11.977], [8.46, 1.379, 8.357], [5.406, 3.602, 9.908], [8.117, 0.879, 11.634], [4.424, 7.41, 6.922], [8.216, 7.342, 11.587], [5.634, 8.903, 5.371], [5.58, 5.957, 11.82], [7.934, 2.448, 11.353], [9.16, 6.843, 7.714], [8.917, 5.226, 5.664], [3.143, 1.672, 10.004], [7.921, 7.251, 9.969], [3.354, 1.25, 6.853], [6.888, 8.104, 7.697], [0.96, 5.82, 12.75], [7.098, 3.296, 6.08], [4.581, 2.198, 6.341], [8.854, 0.055, 7.507], [2.429, 0.409, 12.931], [4.829, 0.866, 13.566], [1.863, 7.658, 7.798], [6.508, 7.222, 11.876], [4.051, 6.435, 12.144], [3.952, 0.124, 12.413], [8.114, 7.74, 5.429], [9.189, 1.523, 24.614], [6.833, 1.516, 19.19], [8.094, 5.036, 20.95], [6.38, 1.52, 24.664], [9.19, 5.025, 24.612], [6.253, 5.154, 17.174], [1.45, 3.272, 22.853], [3.946, 8.521, 24.615], [5.647, 10.201, 18.927], [0.096, 1.524, 20.854], [1.578, 8.524, 19.448], [10.484, 10.27, 24.241], [8.151, 3.336, 18.934], [4.277, 3.248, 20.526], [3.94, 1.528, 24.61], [5.366, 1.478, 20.72], [7.818, 1.522, 23.141], [5.645, 6.902, 19.036], [3.981, 6.771, 22.655], [0.43, 6.84, 18.898], [9.196, 8.523, 24.615], [8.006, 4.729, 14.892], [5.652, 3.232, 18.998], [3.937, 5.025, 24.616], [6.379, 5.021, 24.666], [3.975, 3.278, 22.655], [6.785, 5.048, 19.218], [5.234, 6.772, 24.241], [6.82, 8.539, 19.443], [2.569, 5.023, 23.139], [9.466, 3.299, 20.464], [9.494, 6.732, 20.477], [4.247, 6.791, 20.545], [6.7, 3.272, 22.852], [10.487, 6.772, 24.237], [0.418, 10.289, 18.961], [6.863, 1.509, 17.055], [8.082, 1.522, 20.903], [8.084, 8.531, 21.014], [9.226, 3.271, 22.658], [1.656, 4.998, 19.146], [1.573, 1.515, 19.509], [7.817, 5.022, 23.141], [4.267, 10.271, 20.531], [9.229, 10.27, 22.657], [1.131, 5.022, 24.662], [8.142, 6.831, 18.975], [9.462, 10.278, 20.517], [1.13, 1.521, 24.668], [6.386, 8.523, 24.667], [6.704, 10.271, 22.849], [5.23, 3.272, 24.239], [5.358, 5.036, 20.7], [2.898, 6.904, 19.067], [6.705, 6.773, 22.854], [5.237, 10.27, 24.239], [1.454, 10.272, 22.853], [3.98, 10.269, 22.658], [5.371, 8.558, 20.886], [9.23, 6.773, 22.655], [2.847, 1.484, 21.057], [2.573, 8.523, 23.141], [2.566, 1.522, 23.142], [0.432, 3.16, 18.903], [2.834, 5.005, 20.89], [1.456, 6.774, 22.847], [2.871, 10.283, 19.03], [10.48, 3.271, 24.241], [0.095, 8.516, 20.802], [7.822, 8.522, 23.142], [1.137, 8.52, 24.664], [2.825, 8.556, 21.03], [8.462, 5.928, 12.558], [2.223, 5.029, 17.132], [4.082, 0.96, 16.632], [8.157, 10.199, 18.984], [0.346, 3.966, 12.648], [6.732, 0.419, 13.965], [9.714, 6.621, 16.246], [3.342, 4.236, 14.046], [4.236, 5.17, 17.198], [8.723, 0.086, 14.053], [0.109, 5.01, 20.601], [9.797, 1.098, 16.512], [2.923, 3.09, 19.043], [7.188, 3.272, 16.137]]}, "structure_after_r2SCAN": {"cell_angstrom": [10.5, 10.5, 30.0], "elements": "Si O Si O O O O O O Si O O Si O O O Si O O O Si O O O Si O O O O O Si O Si Si Si Si Si Si O O O O O Si Si O O O Si O O Si O Si Si O O Si O Si O O O O Si O O O O O Si O O Hf O O O O O O O O Hf Hf O Hf O O Hf O O O O O O O O O Hf Hf Hf Hf Hf Hf Hf O Hf O O O O O Hf Hf Hf Hf O O O Hf O O O Hf O O O Hf O O O O O Hf Hf O O O O Hf O Hf O O O O Cs O Hg Hg Cs Cs Hg O O Cs O Hg", "tags": "00101001100001000111111100000101000011100011011011010110011001000110111021122122111211212121211222121211122111121121221122221122221212211212122111111111111111", "positions_angstrom": [[4.132, 8.754, 6.033], [2.688, 8.373, 5.332], [8.959, 10.156, 12.437], [7.721, 10.191, 6.395], [8.245, 8.74, 12.339], [3.812, 10.216, 6.641], [1.936, 1.716, 6.152], [3.881, 3.062, 10.25], [4.267, 9.021, 12.371], [5.612, 3.394, 6.745], [0.353, 2.418, 8.242], [10.269, 0.332, 6.748], [8.254, 7.881, 8.569], [9.17, 2.89, 10.417], [8.756, 3.938, 8.004], [3.432, 5.638, 8.452], [9.342, 2.672, 8.835], [1.649, 1.563, 10.715], [1.919, 7.965, 12.039], [6.477, 2.566, 10.637], [3.472, 7.827, 11.619], [5.6, 5.041, 10.482], [7.973, 3.13, 12.714], [1.452, 6.254, 10.104], [0.407, 1.832, 6.703], [3.043, 1.366, 8.421], [9.001, 9.326, 8.552], [4.945, 4.82, 6.322], [0.233, 7.231, 5.653], [9.907, 7.355, 11.322], [9.237, 6.753, 6.092], [3.506, 7.846, 9.983], [8.638, 3.799, 6.377], [2.546, 6.866, 9.077], [3.883, 5.871, 6.897], [1.753, 7.31, 6.179], [0.858, 6.823, 11.533], [7.65, 4.648, 13.282], [4.027, 0.569, 10.842], [9.83, 2.774, 5.876], [2.514, 5.866, 6.001], [5.71, 3.415, 8.35], [0.294, 1.973, 13.02], [1.087, 0.903, 12.112], [7.04, 8.724, 6.176], [6.02, 4.856, 13.08], [0.008, 10.204, 11.949], [8.46, 1.379, 8.357], [5.402, 3.55, 9.916], [8.107, 0.745, 11.529], [4.424, 7.41, 6.922], [8.219, 7.245, 11.586], [5.634, 8.903, 5.371], [5.582, 5.89, 11.868], [7.912, 2.329, 11.312], [9.16, 6.843, 7.714], [8.917, 5.226, 5.664], [3.126, 1.64, 10.006], [7.905, 7.273, 9.97], [3.354, 1.25, 6.853], [6.888, 8.104, 7.697], [1.008, 5.746, 12.743], [7.098, 3.296, 6.08], [4.581, 2.198, 6.341], [8.854, 0.055, 7.507], [2.399, 0.369, 12.914], [4.816, 0.895, 13.5], [1.863, 7.658, 7.798], [6.517, 7.157, 11.912], [4.058, 6.399, 12.165], [3.924, 0.101, 12.398], [8.114, 7.74, 5.429], [9.598, 1.764, 24.672], [7.168, 1.748, 19.264], [8.504, 5.261, 20.993], [6.789, 1.762, 24.722], [9.599, 5.267, 24.67], [6.72, 5.381, 17.233], [1.859, 3.513, 22.91], [4.354, 8.763, 24.673], [6.024, 10.388, 19.034], [0.505, 1.77, 20.883], [1.946, 8.763, 19.504], [10.893, 10.511, 24.299], [8.525, 3.537, 18.973], [4.661, 3.505, 20.598], [4.349, 1.769, 24.668], [5.747, 1.715, 20.776], [8.226, 1.764, 23.199], [6.02, 7.15, 19.079], [4.39, 7.012, 22.713], [0.801, 7.09, 18.932], [9.605, 8.765, 24.673], [8.135, 4.701, 14.797], [6.033, 3.501, 19.086], [4.346, 5.267, 24.674], [6.788, 5.262, 24.723], [4.384, 3.52, 22.713], [7.175, 5.278, 19.31], [5.643, 7.014, 24.299], [7.213, 8.758, 19.565], [2.978, 5.265, 23.197], [9.86, 3.525, 20.496], [9.904, 6.969, 20.538], [4.628, 7.04, 20.606], [7.109, 3.514, 22.91], [10.896, 7.014, 24.294], [0.794, 10.527, 19.001], [7.031, 1.62, 17.14], [8.481, 1.755, 20.95], [8.508, 8.771, 21.084], [9.635, 3.512, 22.716], [2.063, 5.239, 19.2], [1.969, 1.766, 19.531], [8.226, 5.264, 23.199], [4.638, 10.503, 20.6], [9.638, 10.512, 22.715], [1.54, 5.264, 24.72], [8.523, 7.065, 19.058], [9.854, 10.528, 20.574], [1.539, 1.763, 24.726], [6.795, 8.765, 24.724], [7.112, 10.513, 22.907], [5.639, 3.514, 24.297], [5.754, 5.298, 20.782], [3.288, 7.16, 19.108], [7.114, 7.015, 22.912], [5.646, 10.512, 24.297], [1.862, 10.514, 22.911], [4.389, 10.51, 22.716], [5.77, 8.785, 20.989], [9.639, 7.015, 22.713], [3.239, 1.715, 21.091], [2.982, 8.765, 23.199], [2.975, 1.764, 23.2], [0.808, 3.399, 18.92], [3.232, 5.279, 20.947], [1.865, 7.016, 22.905], [3.261, 10.515, 19.052], [10.889, 3.512, 24.299], [0.498, 8.759, 20.865], [8.231, 8.764, 23.2], [1.546, 8.762, 24.722], [3.222, 8.806, 21.073], [8.438, 5.724, 12.369], [2.677, 5.284, 17.185], [4.701, -0.401, 16.596], [8.531, 10.428, 19.046], [0.399, 3.899, 12.654], [6.743, 0.549, 13.872], [9.706, 6.626, 16.37], [3.316, 4.255, 14.398], [4.691, 5.412, 17.264], [8.708, 0.141, 13.998], [0.513, 5.242, 20.634], [9.941, 1.046, 16.565], [3.291, 3.387, 19.137], [7.338, 3.354, 16.19]]}, "run_times": ["melt and quench of 2 cells with the learned potential PET-MAD, 64 runs (158 atoms): 2,548 to 8,130 s each on 4 vCPUs (AMD EPYC, Intel Xeon).", "r²SCAN relaxation, 119 runs (158 atoms): 164 to 1,508 s each on 16 vCPUs (AMD EPYC, Intel Xeon).", "HSE06 single point, 3 runs (158 atoms): 474 to 675 s each on 16 vCPUs (AMD EPYC)."]}